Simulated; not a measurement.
{"formula": "Re3Fe2", "space_group": "P4_132", "property": "magnetic ground state among collinear orders", "method": {"name": "r²SCAN", "program": "dft", "known_error": "On metals of V to Ni other than oxides and halides in our tests, it told rightly whether a magnet has a net moment or is an antiferromagnet in 82 of 96, made strong magnets' net moments 14% too large on average, and gave moments to 13 of 22 that have no magnetic order. Its competing phases and elements may have used any of our builds. Put on one zero, their energies agreed within 0.13 meV per atom in nine of ten, but about one magnetic run in fifty ended in another state."}, "notes": ["The moments are spins alone, and a site's is that within a sphere whose radius is about 0.4 of its atom's shortest bond.", "The values with spin–orbit coupling rest on a further run, with no atom moved and the spins started along c. All the others leave it out.", "Moments that are too large can reverse the polarisation's sign, as they do in iron.", "r²SCAN puts the magnetic metals Cr, Fe and Co too low in energy beside many of their compounds, so one that has been made can seem unstable, most of all where that element is among its competing phases.", "In our tests r²SCAN made most magnetic metals' net moments too large, a few by over half. A weak moment can be several times too large, and even a large one may not be real."], "caution": "Some of these results are doubtful; see the notes after them.", "structure": {"cell": {"a": 6.418}, "sites": [["Re", "12d", 0.125, 0.1989, 0.4489], ["Fe", "8c", 0.0606, 0.0606, 0.0606]], "relaxed_in": "r²SCAN", "starting_structure": "a calculated one from the Materials Project"}, "values": {"magnetic_order": "ferromagnetic", "kind_of_order_is_decided_in_this_method": true, "net_moment_μB_per_formula_unit": 3.82, "magnetisation_T": 0.67, "site_moments_μB": {"Re": -0.12, "Fe": 2.22}, "spin_polarisation_at_fermi_level_percent": -16, "with_spin_orbit": {"sizes_of_spin_moments_μB": {"Fe": 2.23}, "net_spin_moment_μB_per_formula_unit": 3.89}, "without_it_on_the_same_k_points": {"sizes_of_spin_moments_μB": {"Fe": 2.21}, "net_spin_moment_μB_per_formula_unit": 3.8}, "list_of_orders": [{"order": "parallel spins", "energy_meV_per_magnetic_atom": 0}, {"order": "spins opposed in 1/4 of the Fe–Fe pairs at 2.42 Å", "energy_meV_per_magnetic_atom": 29}, {"order": "spins opposed in 1/6 of the Fe–Fe pairs at 2.42 Å", "energy_meV_per_magnetic_atom": 32}, {"order": "spins opposed in all of the Fe–Fe pairs at 2.42 Å", "energy_meV_per_magnetic_atom": 39}]}, "ground_state": {"method": "r²SCAN", "program": "dft", "energy_above_hull_meV_per_atom": 100}, "notes_on_the_results": {"notes": ["By their coarse meshes of k-points, the list's energies can be several meV off.", "The polarisation is averaged over about 0.1 eV, and is negative since it favours the minority spin.", "This is the lowest state found from 15 collinear starts. The list's distances and energies, per Fe, are from rougher runs with fewer k-points, on the structure relaxed from parallel spins. With the two compared states relaxed and with the full k-points, the best other state (spins opposed in 1/6 of the pairs at 2.42 Å) lies 12.0 meV per Fe higher. The list leaves out further states, from +42 up.", "The best other state, which lay at +32 meV per Fe in the rougher runs, has relaxed into a structure that differs from the ground state's by a strain of up to 2.4% and shifts of up to 0.06 Å. A start with parallel spins that is relaxed from there reaches no clearly lower form."]}}